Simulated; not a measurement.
{"formula": "Ba3MgH8", "space_group": "P6_3mc", "property": "spin–orbit splittings at the band edges", "method": {"name": "r²SCAN with spin–orbit coupling", "program": "dft", "known_error": "In our tests on 11 semiconductors with no atom heavier than tellurium, r²SCAN's split-off energies were typically 5% under the measured ones (in Carrier and Wei, arXiv:cond-mat/0403409), while its gaps are usually too narrow, and its spin splittings have had only one test against measurement (Sakano et al., arXiv:1205.3005)."}, "notes": ["The bands, and so the gap, were made self-consistent with spin–orbit coupling, with no atom moved.", "The remaining notes are on the crystal's structure and ground state.", "The gap in r²SCAN is typically 20 to 30% too narrow, by our tests."], "values": {"r²SCAN_gap_without_the_coupling_eV": 3.1, "r²SCAN_gap_with_the_coupling_eV": 3.1, "valence_top_at": "Γ", "conduction_bottom_at": "M", "valence_spin_splitting_meV": 0, "valence_spin_splitting_coefficient_α_eV_Å": "under 0.05", "conduction_spin_splitting_meV": 0, "conduction_spin_splitting_coefficient_α_eV_Å": "under 0.05"}, "structure": {"cell": {"a": 8.221, "c": 6.186}, "sites": [["Ba", "6c", 0.1724, 0.8276, 0], ["Mg", "2b", "1/3", "2/3", 0.4949], ["H", "2a", 0, 0, 0.2689], ["H", "2b", "1/3", "2/3", 0.8232], ["H", "6c", 0.1873, 0.8127, 0.581], ["H", "6c", 0.4494, 0.5506, 0.2876]], "relaxed_in": "r²SCAN", "starting_structure": "a calculated one from the Alexandria database"}, "ground_state": {"method": "r²SCAN", "program": "dft", "energy_above_hull_meV_per_atom": 55, "magnetic_order": "none"}, "notes_on_the_results": {"notes": ["Without the coupling, neither edge is a threefold level that lies clear of the other bands, so no split-off energy is given.", "Spins at the valence edge: the band's two branches lie within 1 meV of each other. Near Γ they have no splitting that is linear in k, or one with a coefficient under 0.05 eV Å. The fit gives about 0.021, which is too small to be resolved here.", "Spins at the conduction edge: the band's two branches lie within 1 meV of each other. Near M they have no splitting that is linear in k, or one with a coefficient under 0.05 eV Å. The fit gives about 0.015, which is too small to be resolved here."]}, "run_times": {"this_property": ["r²SCAN+SOC single point with band energies (24 atoms, 36 k-points, with a search for the band edges over many further k-points): 31 s on 16 vCPUs (Intel Xeon)."]}}